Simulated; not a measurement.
{"formula": "CaGa4O7", "space_group": "C2/c", "property": "orbital make-up of the electronic states", "method": {"name": "r²SCAN, with Löwdin's projections of the states", "program": "our DFT code", "known_error": "In our tests on 61 crystals, our DFT code and VASP agreed within 0.05 eV on a centre and 1 point on a share nine times in ten, but another choice of orbitals often changes a share by 10 to 60% of itself, and typically moves a centre by 0.1 eV, or by 0.3 for an early metal's d and 0.7 for a metal's p."}, "notes": ["Our DFT code projects the states on free atoms' orbitals, made orthogonal by Löwdin's method, and our own script averages over energy, so counts and shares are approximate.", "A shell's centre is the mean energy of the middle 80% of its filled states, over all its element's atoms, and its marks are the means around their 10% and 90% points. Its count includes its share of the bonds, so a formally empty shell has one too.", "What a shell has below the lowest energy that is counted, as in the 2s bands of N, O and F, is left out, so its count can be short.", "Energies are from the valence-band top, and states are counted down to −12 eV, or −17 for Ga 4s. A shell may have gaps between its marks, so its centre is a mean and needn't be a level. Weight in a distant band can pull a mark far out, and the centre too.", "The shares of the highest filled and the lowest empty state are means over any states that are degenerate with them. Those within 0.3 eV can differ, since a flatter band nearby can outweigh that state.", "The empty d shell of Ca is projected on for the shares, and not for the counts.", "The d shell of Ca is wide enough to take in part of the neighbours' states, so its weight in the filled states can be too high.", "The remaining notes are on the crystal's structure and ground state.", "The gap in r²SCAN is typically 20 to 30% too narrow, by our tests."], "caution": "Some of these results are doubtful; see the notes after them.", "structure": {"cell": {"a": 13.112, "b": 9.119, "c": 5.617, "beta": 104.76}, "sites": [["Ca", "4e", 0, 0.2067, 0.25], ["Ga", "8f", 0.121, 0.4365, 0.7447], ["Ga", "8f", 0.16, 0.0853, 0.8135], ["O", "4e", 0, 0.4641, 0.25], ["O", "8f", 0.1136, 0.2499, 0.6355], ["O", "8f", 0.1141, 0.0659, 0.0936], ["O", "8f", 0.1929, 0.4384, 0.08]], "relaxed_in": "r²SCAN", "starting_structure": "a measured one from the Crystallography Open Database"}, "values": {"filled_shells": {"Ga 4s": {"electrons_per_atom": 0.5, "centre_eV": -5.46, "lower_mark_eV": -7.1, "upper_mark_eV": -3.5}, "Ga 4p": {"electrons_per_atom": 0.7, "centre_eV": -3.13, "lower_mark_eV": -4.8, "upper_mark_eV": -1.5}, "O 2p": {"electrons_per_atom": 5.0, "centre_eV": -2.08, "lower_mark_eV": -5.0, "upper_mark_eV": -0.6}}, "shares_within_0.3_eV_of_the_valence_band_top_percent": {"O 2p": 97, "Ca 3d": 1, "the rest": 2}, "shares_within_0.3_eV_of_the_conduction_band_bottom_percent": {"Ga 4s": 36, "O 2p": 9, "Ga 4p": 3, "the rest": 52}, "shares_of_the_highest_filled_state_percent": {"O 2p": 98, "Ca 3d": 1, "the rest": 1}, "shares_of_the_lowest_empty_state_percent": {"Ga 4s": 37, "O 2p": 6, "Ga 4p": 1, "the rest": 56}}, "ground_state": {"method": "r²SCAN", "program": "our DFT code", "energy_above_hull_meV_per_atom": 0, "magnetic_order": "none"}, "notes_on_the_results": {"notes": ["The rest of the states lies in shells that aren't named, such as most elements' outer s, or in no orbital, as between the atoms. At the conduction-band bottom it is so large that the named shells are a poor description. Most metals' empty p shells aren't projected on, so their neighbours' counts and shares take in part of that weight."]}, "run_times": {"this_property": ["Our DFT code, r²SCAN single point with density of states, 2 runs (24 atoms, 80 k-points, 640-point k-mesh for the density of states): 33 to 46 s each on 16 vCPUs.", "Of these, the runs added for the analysis of the shells used 12 vCPU-minutes.", "Of these, the runs added for the analysis of the band edges used 8.8 vCPU-minutes."]}}